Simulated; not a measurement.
{"formula": "Ba2GeSb4S10", "space_group": "P4_2/mbc", "property": "surface energy and band edges", "of": {"face": "(1 0 0)", "termination": "S (out of SbS2), with S (out of 4 S) at 1.53 Å, half a plane of Ge at 1.74 Å, 3 S (out of 4 S) at 1.98 Å, Sb at 2.19 Å, Sb at 2.74 Å, Sb at 3.24 Å, SbS (out of SbS2) at 3.50 Å and 2 S at 3.81 Å beneath it as cut"}, "method": {"name": "r²SCAN+rVV10 on a slab", "program": "dft"}, "notes": ["The cut isn't flat, but goes round some atoms.", "The slab is bare and stoichiometric. A learned potential (PET-OMat) chose its cut and starting positions, from which r²SCAN+rVV10 relaxed it, with its middle held.", "The values leave out spin–orbit coupling.", "The remaining notes are on the crystal's structure and ground state.", "The gap in r²SCAN+rVV10 is typically 20 to 30% too narrow, by our tests."], "caution": "Some of these results are doubtful; see the notes after them.", "values": {"surface_energy_J_per_m2": null, "ionisation_energy_eV": null, "electron_affinity_eV": null}, "structure": {"cell": {"a": 11.393, "c": 13.569}, "sites": [["Ba", "8g", 0.2334, 0.7334, 0.25], ["Ge", "4b", 0, 0, 0.25], ["Sb", "8h", 0.039, 0.845, 0], ["Sb", "8h", 0.1309, 0.4126, 0], ["S", "8h", 0.2306, 0.7437, 0], ["S", "16i", 0.0192, 0.1531, 0.3492], ["S", "16i", 0.021, 0.3185, 0.1335]], "relaxed_in": "r²SCAN+rVV10", "starting_structure": "a measured one from the Crystallography Open Database", "slab": {"atoms": 68, "thickness_A": 11.4, "surface_cell": {"a": 11.39, "b": 13.57, "gamma": 90.0}}}, "ground_state": {"method": "r²SCAN+rVV10", "program": "dft", "energy_above_hull_meV_per_atom": 0, "magnetic_order": "none"}, "notes_on_the_results": {"notes": ["More than 3.5 Å below the face, neighbouring atoms move 0.5 Å against each other as the slab relaxes, so it may no longer be a piece of this crystal. So its figures are unreliable, and none is given as a value.", "The cut breaks 7.8 Ba–S (3.26 to 3.43 Å) and 5.2 Sb–S (2.69 to 2.88 Å) bonds per nm², besides 2.6 Sb–S (3.29 Å) contacts, for the two new faces together."], "on_the_method": {"known_error": "None applies, since it gives no value."}}, "run_times": {"this_property": ["The learned potential PET-OMat, first guess at the structure, which DFT may not use (68 atoms): 10 s on 4 vCPUs (AMD EPYC).", "The learned potential PET-OMat, screening and relaxations of candidate slabs, 4 runs: from 60 s (at most 128 atoms, 1 face) to 8.4 min (at most 200 atoms, 6 faces) on 16 vCPUs (AMD EPYC), summing to 13 min.", "r²SCAN+rVV10 relaxation in a fixed cell, 7 runs (cell with vacuum): from 75 s (68 atoms, 4 k-points, 7 steps) to 4.6 min (204 atoms, 2 k-points, 8 steps) on 16 vCPUs (AMD EPYC), summing to 18 min.", "r²SCAN+rVV10 single point, 14 runs: from 20 s (68 atoms, 2×2×2 k-mesh) to 3.3 min (204 atoms, 4 k-points, cell with vacuum) on 16 vCPUs (AMD EPYC), summing to 18 min.", "r²SCAN+rVV10 single point with band energies, 5 runs: from 17 s (68 atoms, 4 k-points, bands at 1 k-point) to 12 min (204 atoms, 4 k-points, bands at 14 k-points, cell with vacuum) on 16 vCPUs, summing to 31 min.", "HSE06 single point (68 atoms, 2 k-points): 24 s on 32 vCPUs (AMD EPYC).", "HSE06 single point, 3 runs (cell with vacuum): from 6.0 min (68 atoms, 4 k-points) to 9.0 min (136 atoms, 2 k-points) on 16 vCPUs (AMD EPYC), summing to 24 min.", "Together these used 28 vCPU-hours.", "These runs were for 4 cuts of its faces together."]}}